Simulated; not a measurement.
{"step": "Ru(chd)* + O* → Ru* + cyclo[CH(O)CH2CH2CHCHCH]*", "abbreviations": {"chd": "1,3-cyclohexadiene, C6H8"}, "face": "Ru(10-11)", "about": "Part of a network of reactions for the thermal atomic layer deposition of Ru on itself. The slab was cut from the crystal at rev-vdW-DF2's lattice (a = 2.711, c = 4.276 Å), and is 6.5 Å thick, with its lowest 50% of atoms held. In rev-vdW-DF2 its surface energy is 10% above that of the lowest face that was tried, (0001). In rev-vdW-DF2's tests of this slab with Cl, CO and an adatom, a finer k-mesh than the energies' moved an energy of adsorption by up to 0.02 eV (1.0%), a wider cell (where the site was the same) by 0.008 eV (0.4%), and more held layers by 0.09 eV (4.8%), where the percentages are of those energies' mean size.", "method": "Plane-wave PAW DFT in our DFT code. rev-vdW-DF2 made the structures and vibrations, from starts that learned potentials proposed, and r²SCAN+rVV10, optB88-vdW and RPBE are single points on those structures. optB88-vdW is close kin to rev-vdW-DF2, so their agreement shows little, and RPBE has no dispersion, so it binds large fragments too weakly. A star marks what is adsorbed. Each fragment is alone in its cell on a clean face, where a film that grows is crowded and rough. Energies are electronic, with no zero-point energy unless they say so. The slab is Ru56, with its lowest 28 atoms held, in a cell of 0.93 nm² by 25 Å, with a dipole correction. Its k-mesh is 2×2 shifted for structures and 3×3 for energies, which are extrapolated from a Gaussian smearing of 0.2 eV. Each energy had a search for lower electronic states. rev-vdW-DF2's also tested for a magnet, and the other methods have spin only where it found one. Wavenumbers are with the slab held still, so by the reduced mass the stretch of a bond to one of its atoms is too low, by up to about half where that atom is much the lighter. Reactants and products are each at their lowest found, and apart, from runs that aren't among those timed here. Atoms count as bonded within 1.22 times the sum of their covalent radii plus 0.1 Å, and hollows of different stacking aren't told apart.", "search": "The learned potential PET-MAD began 64 scans, and refined the lowest. Another learned potential climbed from 32 copies of the lowest tops. DFT tried 2 of the lowest paths, and a lower one may exist. Moves between sites and conformers are taken to be faster than the step. One calculator jumped between all these structures, which is the likely cause of any warning on its trajectory's energy.", "known_errors": ["Against 15 barriers of small molecules on Ru, Rh, Ir and NiAl, derived from measurements (three are those of functionals that match molecular beams, one of them RPBE), the mean absolute error was 0.41 eV (46% of the mean size) in rev-vdW-DF2, 0.50 (55%) in r²SCAN+rVV10, 0.35 (39%) in optB88-vdW and 0.16 (18%) in RPBE. On average rev-vdW-DF2 put the 7 from the gas 0.56 eV (77%) too low, the 5 splittings on the surface 0.29 eV (31%) too low and the 3 recombinations 0.28 eV (22%) too high. In rev-vdW-DF2, 29 differences between them of over 0.2 eV (0.87 on average) were 58% off, and 86% had the right sign. So rev-vdW-DF2 missed our pass mark (0.2 eV and 25%, with differences under 50% off and 85% right in sign). RPBE met it. Trends between faces are barely tested. No measured case had a halogen, a precursor or a large ligand, or was on Mo or a silicide.", "In all 26 whole reactions that were checked against tabulated enthalpies (of metal halides, carbonyls and RuO₄), all four methods put the way from the gaseous precursor to the film too far uphill, by a mean 1.6 to 1.9 eV a molecule (47% to 57% of the mean size). Their spread doesn't show this error, and how it's shared among the steps is unknown.", "A random 162 steps were searched again on PET-MAD alone, about three times as hard and from another seed. In rev-vdW-DF2 its top was over 0.1 eV lower (about 14% of a typical barrier) in 24, and that much higher in 11. Only 10 of the lower ones were converged saddles that lead to the products, and those were at most 0.5 eV lower.", "As a test of the program alone, VASP made r²SCAN+rVV10 single points on the same structures for 1099 steps of smaller fragments without spin. Its barriers differed from our DFT code's by a mean 0.004 eV (0.6% of their mean size), and by at most 0.03."], "outcome": "The top is a saddle that was converged on DFT's forces, with a negative curvature along its mode. DFT relaxations from its two sides gave the structures before and after it. Those could stop at 0.05 eV/Å, so either may be a shelf and no true minimum. It's the highest point of a path of several stages, not all of which DFT followed.", "top_above_the_reactants_eV": {"rev-vdW-DF2": 1.94, "r²SCAN+rVV10": 2.01, "optB88-vdW": 1.95, "RPBE": 2.15, "range": "0.21 eV, 10% of their mean size (0.07 eV without RPBE)"}, "reaction_energy_eV": {"rev-vdW-DF2": 0.81, "r²SCAN+rVV10": 0.85, "optB88-vdW": 0.82, "RPBE": 0.92, "range": "0.11 eV, 13% of their mean size (0.04 eV without RPBE)", "signs": "agree"}, "rates": {"about": "By transition-state theory, at kT/h over the highest in free energy of the top and the two sides, with no tunnelling, diffusion or count of equivalent paths. Where two fragments meet, a constant is per site, and is to be multiplied by both coverages. The adsorbate's atoms vibrate harmonically on a rigid slab, with imaginary modes and those under 50 cm⁻¹ raised to that, which understates the entropy of what is loosely bound.", "°C": [200, 300, 400], "forward": {"rev-vdW-DF2_zero_point_change_to_the_top_eV": 0.02, "rev-vdW-DF2_prefactor_over_the_top_at_300_°C_per_s": "2.1e+12", "log10_rate_constant_per_s": {"rev-vdW-DF2": [-8.5, -4.9, -2.4], "r²SCAN+rVV10": [-9.4, -5.6, -2.9], "optB88-vdW": [-8.7, -5.1, -2.5], "RPBE": [-10.8, -6.8, -4.0], "range": [2.3, 1.9, 1.6], "range_without_RPBE": [0.9, 0.7, 0.5]}}, "backward": {"rev-vdW-DF2_zero_point_change_to_the_top_eV": -0.02, "rev-vdW-DF2_prefactor_over_the_top_at_300_°C_per_s": "6.7e+12", "log10_rate_constant_per_s": {"rev-vdW-DF2": [0.9, 3.1, 4.5], "r²SCAN+rVV10": [0.6, 2.8, 4.3], "optB88-vdW": [1.0, 3.1, 4.5], "RPBE": [-0.1, 2.2, 3.8], "range": [1.1, 0.9, 0.7], "range_without_RPBE": [0.4, 0.3, 0.2]}}}, "in_rev-vdW-DF2": {"apart": {"Ru(chd)*": "Ru to 5 Ru; C to 1 Ru (×3)", "O*": "O to 3 Ru", "Ru*": "Ru to 4 Ru", "cyclo[CH(O)CH2CH2CHCHCH]*": "O to 2 Ru; C to 2 Ru; H to 1 Ru; C to 1 Ru (×2)"}, "along_the_path": {"before": {"eV_against_the_top_on_the_structures_mesh": -0.6, "parting_Ru1–C4_Å": 2.57, "forming_C14–O16_Å": 1.45, "bonded": "Ru to 4 Ru; C to 1 Ru (×2); C to 2 Ru; H to 1 Ru; O to 2 Ru"}, "top": {"eV_against_the_top_on_the_structures_mesh": 0.0, "parting_Ru1–C4_Å": 3.96, "forming_C14–O16_Å": 1.46, "bonded": "Ru to 4 Ru; C to 1 Ru (×3); O to 2 Ru"}, "after": {"eV_against_the_top_on_the_structures_mesh": -0.47, "parting_Ru1–C4_Å": 4.38, "forming_C14–O16_Å": 1.46, "bonded": "Ru to 4 Ru; C to 1 Ru (×3); H to 1 Ru; O to 2 Ru"}}, "at_the_top": {"bonds_to_the_slab_Å": {"Ru1–Ru(s)": [2.4, 2.46, 2.52, 2.62], "C2–Ru(s)": [2.47], "C4–Ru(s)": [2.18], "C6–Ru(s)": [2.21], "O16–Ru(s)": [2.06, 2.19]}, "own_bonds_Å": {"C2–C4": 1.43, "C4–C6": 1.48, "C6–C8": 1.55, "C8–C11": 1.53, "C2–C14": 1.53, "C11–C14": 1.53, "C14–O16": 1.46}, "bader_charge_e": -0.94, "bader_charges_e": {"Ru1": -0.11, "C2": -0.17, "C4": -0.13, "C6": -0.17, "C8": 0.04, "C11": 0.04, "C14": 0.43, "O16": -0.96}, "work_function_eV": {"clean": 5.2, "with_it": 3.94}, "d_band_centre_of_the_bonded_atoms_when_clean_eV": -1.38, "largest_move_of_a_slab_atom_Å": 0.19, "wavenumbers_cm-1": "41i 83 98 104 116 162 205 210 233 281 344 429 463 508 581 611 715 749 791 815 832 846 889 904 972 980 1036 1048 1094 1131 1153 1219 1255 1263 1276 1306 1321 1351 1419 1436 2662 2916 2932 2945 2957 2963 2988 3044", "structure_Å": "Ru1 0.00 0.00 1.52; C2 2.14 4.92 2.01; H3 1.59 5.79 2.38; C4 1.47 3.66 1.92; H5 0.41 3.58 2.23; C6 2.33 2.46 1.98; H7 1.71 1.53 1.99; C8 3.34 2.39 3.16; H9 2.88 1.81 3.98; H10 4.24 1.82 2.85; C11 3.71 3.79 3.64; H12 3.04 4.13 4.44; H13 4.74 3.81 4.04; C14 3.59 4.79 2.49; H15 4.00 5.77 2.78; O16 4.40 4.31 1.38; Ru(s) 1.29 1.40 -0.27; Ru(s) 1.31 -1.28 -0.22; Ru(s) -1.30 1.50 0.07; Ru(s) -1.34 -1.33 0.04; Ru(s) 1.34 4.15 -0.19; Ru(s) 3.56 2.70 0.15; Ru(s) 3.56 5.61 0.01"}}, "doubts": ["Some of these results are doubtful; see the notes after them."], "notes_on_the_results": {"doubts": ["Ru(chd)* has a ring that lies on the slab, and holds its Ru by only one carbon, so it's well on the way to splitting."]}, "run_times": ["a search for a fragment's poses with the learned potential PET-MAD (71 atoms): 353 s on 16 vCPUs (AMD EPYC).", "a search for a step's saddles with the learned potential PET-MAD (72 atoms): 4,379 s on 16 vCPUs (Intel Xeon).", "rev-vdW-DF2 search for a saddle and its ends in our DFT code, with the learned potential PET-MAD choosing the steps (72 atoms): 718 s on 16 vCPUs (AMD EPYC).", "rev-vdW-DF2 relaxation of a slab in our DFT code (56 atoms): 27 s on 16 vCPUs (AMD EPYC).", "rev-vdW-DF2 single point on a slab in our DFT code, with a search for lower electronic states, 3 runs (56 to 72 atoms): 19 to 458 s each on 16 vCPUs (AMD EPYC).", "r²SCAN+rVV10 single point on a slab in our DFT code, with a search for lower electronic states, 2 runs (56 to 72 atoms): 107 to 289 s each on 16 vCPUs (AMD EPYC, Intel Xeon).", "optB88-vdW single point on a slab in our DFT code, with a search for lower electronic states, 2 runs (56 to 72 atoms): 68 to 132 s each on 16 vCPUs (Intel Xeon).", "RPBE single point on a slab in our DFT code, with a search for lower electronic states, 2 runs (56 to 72 atoms): 29 to 114 s each on 16 vCPUs (AMD EPYC).", "searches for saddles and their ends with a learned potential, and not DFT (72 atoms): 17 s on one shared H100.", "rev-vdW-DF2 force constants of an adsorbate by finite differences in our DFT code, 3 runs (72 atoms): 376 to 553 s each on 16 vCPUs (AMD EPYC, Intel Xeon)."]}